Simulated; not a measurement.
{"material": "amorphous Hf₃₃La₂₆Al₂₄Y₁₇ oxide", "nominal_atomic_percent": {"Al": 9.01, "Hf": 12.38, "La": 9.76, "O": 62.48, "Y": 6.38}, "how_its_cells_were_made": "The learned potential PET-MAD-S 1.6 cooled 6 melts of about 100 atoms (starting temperature 4200 to 4500 K) at 91 to 99 K/ps, with its pressure corrected to DFT's, to 45% of their starting temperature, and then to 300 K in a few ps. VASP, in r²SCAN+rVV10 without spin, then relaxed each glass's atoms and volume at 0 K. Springs kept the hot anions from pairing. So fast a quench leaves more disorder than a real glass has, and the composition may really crystallise or unmix.", "cell": "Number 6 of 6. One cell's values scatter about the glass's.", "atoms_in_the_cell": {"Al": 9, "Hf": 12, "La": 9, "O": 60, "Y": 6}, "structure": {"method": "A learned potential's quench, last relaxed in r²SCAN+rVV10 by our DFT code.", "cubic_cell_side_angstrom": 10.907, "positions_angstrom": {"Al": [[2.48, 4.09, 1.07], [2.46, 10.89, 6.1], [9.05, 8.52, 9.39], [1.51, 5.22, 3.68], [3.26, 0.54, 0.5], [10.68, 1.3, 6.54], [3.43, 3.04, 9.34], [2.05, 6.81, 6.12], [6.99, 8.18, 3.72]], "Hf": [[10.29, 4.88, 6.24], [8.88, 2.13, 4.02], [4.43, 8.78, 5.81], [1.72, 8.8, 3.18], [4.93, 10.46, 2.65], [3.45, 8.34, 0.38], [0.17, 9.87, 0.52], [9.99, 3.5, 1.29], [2.29, 3.23, 6.29], [6.09, 3.35, 7.04], [8.3, 5.1, 9.38], [7.35, 7.24, 6.78]], "La": [[8.12, 0.02, 1.42], [5.61, 10.53, 9.25], [0.55, 6.21, 9.98], [7.05, 0.11, 5.92], [5.98, 3.12, 0.57], [4.59, 2.68, 3.86], [6.88, 7.45, 0.39], [4.5, 6.22, 8.83], [10.13, 9.07, 5.88]], "O": [[4.54, 10.19, 0.57], [3.67, 8.66, 2.5], [10.74, 5.35, 4.06], [7.75, 3.57, 8.23], [2.56, 1.45, 5.21], [7.05, 1.23, 10.53], [10.81, 8.85, 9.61], [9.17, 0.67, 7.16], [10.06, 5.32, 8.25], [9.25, 3.41, 10.39], [9.06, 6.94, 10.22], [5.03, 10.46, 4.67], [9.51, 8.93, 1.37], [3.6, 7.22, 6.83], [1.11, 3.02, 1.4], [2.25, 5.5, 2.1], [0.24, 2.96, 6.79], [5.48, 7.59, 4.49], [4.56, 6.73, 0.84], [10.9, 8.19, 3.93], [0.91, 10.44, 2.39], [4.26, 3.59, 6.12], [0.92, 7.86, 6.95], [8.38, 3.65, 2.62], [2.48, 9.5, 4.97], [4.95, 3.85, 8.86], [8.9, 6.35, 5.81], [1.36, 8.08, 1.23], [9.97, 1.72, 2.34], [7.05, 5.12, 0.06], [6.48, 5.34, 6.37], [7.86, 8.71, 5.12], [10.52, 5.4, 1.07], [2.37, 6.73, 4.35], [7.77, 6.82, 2.91], [10.58, 1.24, 4.79], [9.94, 0.43, 10.71], [2.59, 2.37, 8.02], [5.58, 4.71, 3.43], [9.02, 3.63, 5.38], [2.56, 4.39, 10.21], [2.14, 3.65, 4.14], [2.14, 10.29, 10.58], [0.89, 10.84, 6.94], [6.54, 9.19, 2.34], [4.93, 8.33, 9.81], [3.22, 0.79, 2.28], [4.01, 3.5, 1.63], [8.06, 0.37, 3.87], [7.67, 9.41, 10.06], [3.54, 10.15, 7.28], [8.78, 8.39, 7.67], [6.3, 1.36, 7.73], [6.71, 2.55, 5.18], [5.95, 1.22, 2.28], [5.98, 8.9, 7.03], [2.49, 7.48, 9.64], [3.97, 1.71, 10.36], [1.52, 5.18, 6.45], [6.92, 6.53, 8.66]], "Y": [[1.79, 9.26, 8.46], [9.93, 6.97, 2.45], [7.5, 4.98, 4.34], [4.24, 6.28, 2.95], [8.62, 1.66, 9.12], [1.23, 1.59, 3.18]]}}, "density": {"method": "The volume that VASP's r²SCAN+rVV10 gave after the learned potential's quench.", "known_error": "It was 4% from the measured density (root mean square) in 45 oxide glasses and dense films.", "g_per_cm3": 6.56}, "thermal_conductivity": {"method": "Calculated by the harmonic theory of Allen and Feldman, in r²SCAN+rVV10 without spin, by our plane-wave PAW DFT code. That relaxed the cell's atoms again at its volume, to 0.003 eV/Å, and found its force constants by perturbation theory, at 500 eV and Γ. They were interpolated to 4×4×4 wavevectors, with the long-ranged forces of the Born charges. A mode's diffusivity sums its couplings to the others by the heat flux, and we gave that sum's delta function a Gaussian's standard deviation of 1.1 meV, which is four spacings of the lower half of the modes. The modes have Bose–Einstein statistics, and the structure is frozen at every temperature. Anharmonicity, the long free paths of sound waves, any electrons' heat and a film's interfaces are left out.", "known_error": "It usually reads low, and it failed its check on films. For about 55 bulk oxide glasses at room temperature, it gave a median 0.8 of the measured value, and 0.65 to 1.1 for eight in ten. About a quarter of those were measured as diffusivities, which we multiplied by our own heat capacities. For 19 oxide and nitride films the median was 0.8 too, but that range was 0.5 to 1.6, and it predicted the changes between one laboratory's films no better than assuming none. In–Zn and In–Ga–Zn oxides read 0.45 to 0.75, and no oxide of Hf or Zr could be checked. Other temperatures are nearly unchecked, and the cold values can be much lower still, as Si₃N₄'s was at 100 K.", "at_300_k_w_per_m_k": 0.77, "along_x_y_and_z_at_300_k_w_per_m_k": [0.765, 0.758, 0.787], "by_temperature_w_per_m_k": {"100 K": 0.389, "150 K": 0.535, "200 K": 0.642, "250 K": 0.717, "300 K": 0.77, "400 K": 0.836, "500 K": 0.872, "600 K": 0.894}}, "dielectric_response": {"method": "Perturbation theory in r²SCAN+rVV10 by our DFT code, on a shifted 2×2×2 mesh, with the ions' part from the harmonic modes at Γ. One soft mode can dominate that part in a cell.", "known_error": "These weren't themselves checked against measurements. In 356 oxide cells both constants were a median 2% above those of a method in VASP, whose static constant erred by about 25% against measured oxides. That one was 1.6 to 1.8 times too high for five of nine films with much La or Zr, and only 0.4 to 0.6 of the four highest measured constants, those of Nb₂O₅, SrTa₂O₆, LaLuO₃ and a bismuth borate.", "electronic_dielectric_constant": 3.89, "static_dielectric_constant": 18.8, "mean_born_charges_e": {"Al": 2.74, "Hf": 4.77, "La": 4.13, "O": -2.37, "Y": 3.83}}, "run_times": ["r²SCAN+rVV10 relaxation, perturbation theory with a field and Allen–Feldman sums in our DFT code (96 atoms): 617 s on 16 vCPUs (AMD EPYC)."]}